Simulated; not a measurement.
{"material": "amorphous Ba₅₀Hf₂₇Ta₂₃ oxide", "nominal_atomic_percent": {"Ba": 19.12, "Hf": 10.33, "O": 61.76, "Ta": 8.8}, "how_its_cells_were_made": "The learned potential PET-MAD-S 1.6 cooled 6 melts of about 99 atoms (starting temperature 4500 K) at 99 K/ps, with its pressure corrected to DFT's, to 45% of their starting temperature, and then to 300 K in a few ps. VASP, in r²SCAN+rVV10 without spin, then relaxed each glass's atoms and volume at 0 K. Springs kept the hot anions from pairing. So fast a quench leaves more disorder than a real glass has, and the composition may really crystallise or unmix.", "cell": "Number 5 of 6. One cell's values scatter about the glass's.", "atoms_in_the_cell": {"Ba": 19, "Hf": 10, "O": 64, "Ta": 10}, "structure": {"method": "A learned potential's quench, last relaxed in r²SCAN+rVV10 by our DFT code.", "cubic_cell_side_angstrom": 12.117, "positions_angstrom": {"Ba": [[5.45, 0.1, 0.98], [5.54, 9.96, 4.16], [5.05, 5.88, 9.36], [11.28, 4.93, 6.47], [5.45, 3.41, 4.94], [8.6, 1.71, 6.76], [10.04, 6.15, 10.11], [7.99, 8.67, 7.83], [0.03, 7.37, 2.58], [10.79, 2.34, 10.39], [2.72, 11.02, 10.27], [8.38, 6.2, 1.19], [10.88, 3.94, 2.8], [2.1, 10.67, 5.37], [1.4, 1.17, 1.54], [2.45, 6.3, 5.4], [4.01, 4.41, 1.03], [9.06, 9.79, 3.49], [11.63, 9.85, 11.99]], "Hf": [[11.17, 11.17, 8.43], [1.75, 4.55, 9.06], [11.15, 0.01, 4.72], [4.62, 2.24, 9.89], [7.96, 12.03, 10.04], [8.26, 6.49, 4.76], [2.32, 7.3, 11.46], [0.86, 8.02, 8.75], [11.26, 8.53, 6.14], [0.48, 5.0, 12.02]], "O": [[4.57, 7.72, 4.88], [4.64, 10.57, 6.57], [9.66, 0.35, 8.91], [3.5, 3.58, 8.98], [3.18, 2.48, 3.19], [6.55, 9.63, 1.5], [6.7, 11.02, 11.2], [4.14, 9.71, 0.13], [1.78, 5.97, 1.07], [4.37, 7.07, 11.54], [9.41, 2.2, 1.91], [6.46, 2.62, 1.05], [1.8, 6.21, 8.05], [2.44, 5.26, 10.84], [12.07, 11.73, 6.67], [0.3, 3.24, 0.67], [9.25, 0.06, 4.97], [3.14, 3.75, 5.73], [11.16, 1.93, 6.17], [8.76, 4.7, 5.8], [0.69, 1.19, 4.07], [2.16, 1.31, 6.23], [4.29, 8.36, 2.3], [12.07, 7.05, 5.1], [1.84, 11.07, 0.66], [11.38, 10.09, 4.74], [8.55, 1.25, 11.55], [4.28, 0.58, 8.66], [9.63, 6.14, 3.35], [7.11, 7.92, 3.76], [5.84, 6.58, 1.51], [0.77, 3.31, 7.76], [7.04, 11.39, 8.23], [0.18, 9.94, 9.53], [11.15, 0.42, 12.11], [0.41, 7.18, 10.66], [1.75, 9.32, 3.25], [6.45, 3.85, 7.6], [3.78, 11.17, 2.73], [9.12, 10.36, 10.69], [7.02, 8.18, 11.57], [2.61, 8.42, 9.77], [11.17, 7.32, 7.95], [6.67, 5.41, 3.92], [9.41, 4.18, 8.35], [3.78, 1.47, 11.42], [0.83, 4.08, 4.34], [8.36, 11.37, 1.3], [0.43, 0.74, 8.95], [4.05, 5.42, 3.43], [6.66, 1.6, 9.96], [7.19, 6.59, 6.57], [7.66, 6.24, 9.06], [1.04, 8.96, 6.97], [5.67, 3.79, 10.83], [10.16, 9.86, 7.47], [6.01, 1.0, 6.07], [1.63, 8.55, 0.7], [9.4, 8.8, 0.94], [10.79, 11.87, 2.64], [8.53, 4.16, 11.53], [10.96, 5.75, 0.65], [0.0, 4.46, 10.08], [9.33, 8.06, 5.56]], "Ta": [[2.78, 9.82, 1.78], [5.35, 8.27, 0.59], [7.26, 2.84, 11.54], [2.04, 2.7, 4.63], [0.58, 1.51, 7.21], [5.35, 6.75, 3.46], [5.46, 11.98, 7.39], [7.86, 5.03, 7.58], [9.77, 0.56, 1.24], [7.98, 9.76, 0.08]]}}, "density": {"method": "The volume that VASP's r²SCAN+rVV10 gave after the learned potential's quench.", "known_error": "It was 4% from the measured density (root mean square) in 45 oxide glasses and dense films.", "g_per_cm3": 6.75}, "thermal_conductivity": {"method": "Calculated by the harmonic theory of Allen and Feldman, in r²SCAN+rVV10 without spin, by our plane-wave PAW DFT code. That relaxed the cell's atoms again at its volume, to 0.003 eV/Å, and found its force constants by perturbation theory, at 500 eV and Γ. They were interpolated to 4×4×4 wavevectors, with the long-ranged forces of the Born charges. A mode's diffusivity sums its couplings to the others by the heat flux, and we gave that sum's delta function a Gaussian's standard deviation of 0.84 meV, which is four spacings of the lower half of the modes. The modes have Bose–Einstein statistics, and the structure is frozen at every temperature. Anharmonicity, the long free paths of sound waves, any electrons' heat and a film's interfaces are left out.", "known_error": "It usually reads low, and it failed its check on films. For about 55 bulk oxide glasses at room temperature, it gave a median 0.8 of the measured value, and 0.65 to 1.1 for eight in ten. About a quarter of those were measured as diffusivities, which we multiplied by our own heat capacities. For 19 oxide and nitride films the median was 0.8 too, but that range was 0.5 to 1.6, and it predicted the changes between one laboratory's films no better than assuming none. In–Zn and In–Ga–Zn oxides read 0.45 to 0.75, and no oxide of Hf or Zr could be checked. Other temperatures are nearly unchecked, and the cold values can be much lower still, as Si₃N₄'s was at 100 K.", "at_300_k_w_per_m_k": 0.468, "along_x_y_and_z_at_300_k_w_per_m_k": [0.451, 0.495, 0.458], "by_temperature_w_per_m_k": {"100 K": 0.284, "150 K": 0.355, "200 K": 0.406, "250 K": 0.442, "300 K": 0.468, "400 K": 0.5, "500 K": 0.518, "600 K": 0.528}}, "dielectric_response": {"method": "Perturbation theory in r²SCAN+rVV10 by our DFT code, on a shifted 2×2×2 mesh, with the ions' part from the harmonic modes at Γ. One soft mode can dominate that part in a cell.", "known_error": "These weren't themselves checked against measurements. In 356 oxide cells both constants were a median 2% above those of a method in VASP, whose static constant erred by about 25% against measured oxides. That one was 1.6 to 1.8 times too high for five of nine films with much La or Zr, and only 0.4 to 0.6 of the four highest measured constants, those of Nb₂O₅, SrTa₂O₆, LaLuO₃ and a bismuth borate.", "electronic_dielectric_constant": 3.54, "static_dielectric_constant": 14.2, "mean_born_charges_e": {"Ba": 2.75, "Hf": 4.52, "O": -2.25, "Ta": 4.68}}, "run_times": ["r²SCAN+rVV10 relaxation, perturbation theory with a field and Allen–Feldman sums in our DFT code (103 atoms): 910 s on 16 vCPUs (AMD EPYC)."]}